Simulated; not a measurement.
{"formula": "Y2CuAu3", "space_group": "P4mm", "property": "Bader charges", "method": {"name": "r²SCAN, with Bader's analysis of the density", "program": "our DFT code", "known_error": "In our tests on over 100 crystals, our DFT code's and VASP's mean charges of an element differed by 0.01 e in the median, and by about 0.3 e at most, in perchlorates, where our DFT code's match a calculation with all the electrons."}, "notes": ["Sites are numbered by element in the order of the structure's list, and are given only where an element's atoms differ by 0.05 e or more.", "A Bader charge is not an oxidation state: in a salt it's usually smaller, and in an alloy it also counts how the atoms share the space.", "Our own script averages the atoms' charges, and gives any maximum of the density on a bond between two like atoms of a non-metal or metalloid to those atoms.", "Electrons between the atoms, as in an electride, count as an atom's unless the density has a maximum there.", "The values leave out spin–orbit coupling."], "values": {"mean_charges_e": {"Y": 1.76, "Cu": -0.39, "Au": -1.04}, "charges_of_unlike_sites_e": {"Y1": 1.79, "Y2": 1.74, "Au1": -1.04, "Au2": -1.14, "Au3": -0.95}, "mean_basin_volumes_Å3": {"Y": 14.3, "Cu": 17.8, "Au": 24.8}}, "structure": {"cell": {"a": 3.684, "c": 8.908}, "sites": [["Y", "1a", 0, 0, 0], ["Y", "1b", 0.5, 0.5, 0.4967], ["Cu", "1a", 0, 0, 0.3265], ["Au", "1a", 0, 0, 0.6529], ["Au", "1b", 0.5, 0.5, 0.1747], ["Au", "1b", 0.5, 0.5, 0.8341]], "relaxed_in": "r²SCAN", "starting_structure": "a calculated one from the Open Quantum Materials Database"}, "ground_state": {"method": "r²SCAN", "program": "our DFT code", "energy_above_hull_meV_per_atom": 55, "magnetic_order": "none"}, "run_times": {"this_property": ["Our DFT code, r²SCAN single point with Bader charges (6 atoms, 726 k-points): 24 s on 4 vCPUs (AMD EPYC)."]}}